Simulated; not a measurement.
{"formula": "SrLaGaGe", "space_group": "Amm2", "property": "orbital make-up of the electronic states", "method": {"name": "r²SCAN, with Löwdin's projections of the states", "program": "our DFT code", "known_error": "In our tests on 61 crystals, our DFT code and VASP agreed within 0.05 eV on a centre and 1 point on a share nine times in ten, but another choice of orbitals often changes a share by 10 to 60% of itself, and typically moves a centre by 0.1 eV, or by 0.3 for an early metal's d and 0.7 for a metal's p."}, "notes": ["Our DFT code projects the states on free atoms' orbitals, made orthogonal by Löwdin's method, and our own script averages over energy, so counts and shares are approximate.", "A shell's centre is the mean energy of the middle 80% of its filled states, over all its element's atoms, and its marks are the means around their 10% and 90% points. Its count includes its share of the bonds, so a formally empty shell has one too.", "Energies are from the Fermi level, and states are counted down to −12 eV, or −17 for La 5d, Ga 4s, Ga 4p, Ge 4s and Ge 4p. A shell may have gaps between its marks, so its centre is a mean and needn't be a level. Weight in a distant band can pull a mark far out, and the centre too.", "Densities of states are of both spins, and are converged to about 5%, except beside narrow peaks and in dips. Those at the Fermi level are averaged over about 0.1 eV, so beside a steep edge they take in its tail.", "The rest of the states lies in shells that aren't named, such as most elements' outer s, or in no orbital, as between the atoms. Most metals' empty p shells aren't projected on, so their neighbours' counts and shares take in part of that weight.", "The empty d shell of Sr is projected on for the shares, and not for the counts.", "The d shells of Sr and La are wide enough to take in part of the neighbours' states, so their weight in the filled states and at the Fermi level can be too high.", "The f shell of La is empty in the free atom, so its count is mixed in from other states, and its weight in the filled states and at the Fermi level depends much on the projection."], "values": {"filled_shells": {"La 5d": {"electrons_per_atom": 2.1, "centre_eV": -1.77, "lower_mark_eV": -6.3, "upper_mark_eV": -0.3}, "La 4f": {"electrons_per_atom": 0.1, "centre_eV": -1.38, "lower_mark_eV": -4.3, "upper_mark_eV": -0.3}, "Ga 4s": {"electrons_per_atom": 1.3, "centre_eV": -5.86, "lower_mark_eV": -8.9, "upper_mark_eV": -2.8}, "Ga 4p": {"electrons_per_atom": 2.5, "centre_eV": -1.64, "lower_mark_eV": -5.6, "upper_mark_eV": -0.4}, "Ge 4s": {"electrons_per_atom": 1.4, "centre_eV": -8.28, "lower_mark_eV": -9.2, "upper_mark_eV": -5.0}, "Ge 4p": {"electrons_per_atom": 3.1, "centre_eV": -2.11, "lower_mark_eV": -4.9, "upper_mark_eV": -1.0}}, "states_at_the_fermi_level_per_eV_per_atom": 0.32, "mean_states_per_eV_per_atom_in_ranges_from_the_fermi_level": {"−1.5 to 0 eV": 0.64, "−0.3 to 0 eV": 0.37, "0 to 0.3 eV": 0.52, "0 to 1.5 eV": 0.71}, "shares_at_the_fermi_level_percent": {"La 5d": 45, "Sr 4d": 23, "Ga 4p": 18, "Ge 4p": 5, "La 4f": 3, "Ga 4s": 1, "Ge 4s": 1, "the rest": 6}, "states_at_the_fermi_level_per_eV_per_atom_of_its_element": {"Sr 4d": 0.29, "La 5d": 0.57, "La 4f": 0.039, "Ga 4s": 0.008, "Ga 4p": 0.23, "Ge 4s": 0.007, "Ge 4p": 0.059}}, "structure": {"cell": {"a": 4.224, "b": 4.69, "c": 11.498}, "sites": [["Sr", "2a", 0, 0, 0], ["La", "2b", 0.5, 0, 0.2741], ["Ga", "2b", 0.5, 0, 0.5728], ["Ge", "2a", 0, 0, 0.7124]], "relaxed_in": "r²SCAN", "starting_structure": "a calculated one from the Alexandria database"}, "ground_state": {"method": "r²SCAN", "program": "our DFT code", "energy_above_hull_meV_per_atom": 73, "magnetic_order": "none"}, "notes_on_the_results": {"notes": ["Within 1.5 eV of the Fermi level the density of states, per eV and atom and averaged over about 0.1 eV, is highest (1.02) at the upper end of that range. Within 1.5 eV of the Fermi level it is lowest (0.32) at the Fermi level."]}, "run_times": {"this_property": ["Our DFT code, r²SCAN single point with density of states, 2 runs (4 atoms, 576 k-points, 3,600-point k-mesh for the density of states): 40 to 43 s each on 16 vCPUs (AMD EPYC).", "Of these, the runs added for the analysis of the shells used 11 vCPU-minutes.", "Of these, the runs added for the analysis of the Fermi level used 11 vCPU-minutes."]}}